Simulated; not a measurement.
{"formula": "CoPtGe", "space_group": "P2_1/m", "property": "plasma frequency and Fermi velocity", "method": {"name": "r²SCAN", "program": "The DFT code and BoltzTraP2 26.3.1", "known_error": "In our tests on 28 metals, its plasma frequencies missed the measured ones by 13% in the median and were mostly too high, most of all in the magnets Fe and FeSn, at 1.7 and 2.6 times the measured."}, "notes": ["BoltzTraP2 interpolated the bands from 4864 irreducible k-points. The sums over the Fermi surface are at 300 K, without spin–orbit coupling. The plasma frequency is Drude's, unscreened. All electrons are taken to have one mean free path λ, which isn't calculated. Correlations that make electrons heavier are left out.", "These are the figures of the magnetic order that is given, and can change much with that order.", "The remaining notes are on the crystal's structure and ground state.", "r²SCAN puts the magnetic metals Cr, Fe and Co too low in energy beside many of their compounds, so one that has been made can seem unstable, most of all where that element is among its competing phases.", "r²SCAN can give a metal moments that are too large, or that the real one lacks, and can choose the wrong order."], "caution": "The crystal's structure or ground state is in some doubt; see the notes after the results.", "structure": {"cell": {"a": 3.854, "b": 3.648, "c": 5.986, "beta": 99.98}, "sites": [["Co", "2e", 0.2282, 0.25, 0.4995], ["Pt", "2e", 0.8129, 0.25, 0.8403], ["Ge", "2e", 0.6615, 0.25, 0.2273]], "relaxed_in": "r²SCAN", "starting_structure": "a calculated one from the Alexandria database"}, "values": {"plasma_frequency_eV": 4.48, "rms_fermi_velocity_1e5_m_per_s": 4.73, "resistivity_times_mean_free_path_1e-16_ohm_m2": 14.7, "lowest_plasma_frequency_eV": 3.84, "highest_plasma_frequency_eV": 5.09, "resistivity_times_mean_free_path_along_best_axis_1e-16_ohm_m2": 12.1, "resistivity_times_mean_free_path_along_worst_axis_1e-16_ohm_m2": 18.0, "spin_polarisation_of_current_percent": 63}, "ground_state": {"method": "r²SCAN", "program": "dft", "energy_above_hull_meV_per_atom": 117, "magnetic_order": "ferromagnetic", "kind_of_order_is_decided_in_this_method": false}, "notes_on_the_results": {"notes": ["The plasma frequency is 5.09 eV at 22° from [10−1], 4.41 along b and 3.84 at 2° from [101], with a root mean square of 4.48.", "The resistivity times λ is 12.1 × 10⁻¹⁶ Ω m² at 10° from [10−1], 15.1 along b and 18.0 at 14° from [101], with a harmonic mean of 14.7.", "The mean plasma frequency is 4.04 eV for the majority spin and 1.93 eV for the minority spin, which add in squares. In these sums the two spins have 0.13 and 0.35 states per eV and atom, with root-mean-square velocities of 8.20 and 2.38 × 10⁵ m/s. With one relaxation time, the current's spin polarisation is 63%, in favour of the majority spin.", "The remaining notes are on the crystal's structure and ground state.", "The magnetic order is undecided, since the lowest states are too close to rank with confidence."]}, "run_times": {"this_property": ["r²SCAN single point with band energies, 14 runs (6 atoms, 1,440 k-points, spin-polarised): from 21 s (bands at 811 k-points) to 39 s (bands at 320 k-points) on 16 vCPUs (AMD EPYC), summing to 7.0 min.", "BoltzTraP2, band interpolation and Boltzmann transport, 3 runs (6 atoms, 8 bands): from 14 s (248 irreducible k-points) to 30 s (1,771 irreducible k-points) on 4 vCPUs (AMD EPYC), summing to 60 s.", "BoltzTraP2, band interpolation and Boltzmann transport (6 atoms, 8 bands, 4,864 irreducible k-points): 76 s on 32 vCPUs (AMD EPYC).", "Together these used 2.6 vCPU-hours."]}}